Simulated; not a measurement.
{"formula": "Tl3TaS4", "space_group": "I-43m", "property": "a calculation that gave no result", "of": {"calculation": "a search for hops in a learned potential", "settings": {"ion": "S", "by": "interstitial"}}, "method": {"name": "a search for hops in a learned potential, for the crystal as relaxed in r²SCAN+rVV10", "program": "UPET 0.3.1, and the DFT code"}, "notes": ["The remaining notes are on the crystal's structure and ground state.", "The gap in r²SCAN+rVV10 is typically 20 to 30% too narrow, by our tests.", "With spin–orbit coupling a gap in r²SCAN+rVV10 is usually too narrow, so it needn't be nearer the real one than the gap without."], "structure": {"cell": {"a": 7.652}, "sites": [["Tl", "6b", 0, 0.5, 0.5], ["Ta", "2a", 0, 0, 0], ["S", "8c", 0.1718, 0.1718, 0.1718]], "relaxed_in": "r²SCAN+rVV10", "starting_structure": "a measured one from the Crystallography Open Database"}, "ground_state": {"method": "r²SCAN+rVV10", "program": "dft", "energy_above_hull_meV_per_atom": 0, "magnetic_order": "none"}, "notes_on_the_results": {"notes": ["No barrier is given for interstitial S, since the learned potential PET-MAD lets the extra S bond to another, as a neutral atom would and an ion wouldn't, so it may have missed the ion's own hops. So DFT had no sound path to calculate. The search ran in the learned potential PET-MAD, in a supercell of 64 atoms that repeats every 13.3 Å, with the crystal's lattice held. The interstitial and its saddles were then relaxed again in a cell of 256 atoms (21.6 Å), whose energies are given. The potential has no notion of charge. The interstitial is at (0.01, 0.24, 0.24), with 1 Ta at 2.53 Å, 3 Tl at 3.01 to 3.06 Å, 1 S at 2.10 Å and 1 more S at 2.94 Å. Energies are counted from the interstitial's lowest form. The lowest hops are one in which 2 atoms move together, by 2.74 and 1.47 Å, with its saddle at 0.56 eV; one of 2.77 Å along ⟨110⟩, at 0.56 eV; another in which 2 atoms move together, by 2.74 and 1.47 Å, at 0.57 eV; one in which 2 atoms move together, by 3.51 and 1.47 Å, at 0.75 eV in the smaller cell; one of 2.73 Å along ⟨110⟩, at 0.79 eV in the smaller cell. A saddle that is given only for the smaller cell couldn't be followed into the larger. Of 9 candidate hops, 5 were followed to a saddle. The search dropped 2 of the 9 beforehand, for lying over about 5 eV halfway or for sliding to another resting place. As the potential relaxes them, without DFT, the hops that it followed to a saddle cross the crystal along ⟨100⟩ at 0.56 eV. That figure doesn't count as a value. Every barrier, place, length and energy here, but the perfect crystal's, comes from structures that the learned potential relaxed and DFT didn't. In the supercell the potential has 0.62 eV for the saddle that limits its own easiest path, and on the same structures, with no atom moved, a second potential, PET-OMat, has 0.45 eV."]}, "run_times": {"this_calculation": ["The learned potential PET-MAD, relaxations and nudged elastic bands for an interstitial's hops, then single points of the smaller cell in PET-OMat (65 atoms, at least 5 paths, minima and saddles relaxed again with 257 atoms): 20 min on 16 vCPUs (AMD EPYC)."]}}